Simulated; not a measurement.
{"step": "Al(C2H5)Cl2* → AlCl2* + C2H5*", "face": "RuAl(100)", "about": "Part of a network of reactions for the thermal atomic layer deposition of RuAl on itself. The slab was cut from the crystal at rev-vdW-DF2's lattice (a = 2.993 Å), and is 8.8 Å thick, with its lowest 57% of atoms held and Al outermost. In rev-vdW-DF2 it had the lowest surface energy of 8 endings of 5 low-index faces that aren't polar, each in its smallest cell, at chemical potentials midway between those of the film's equilibria with its two neighbouring solids. In rev-vdW-DF2's tests of this slab with Cl, CO and an adatom, a finer k-mesh than the energies' moved an energy of adsorption by up to 0.02 eV (0.9%), a wider cell (where the site was the same) by 0.02 eV (0.9%), and more held layers by 0.02 eV (1.2%), where the percentages are of those energies' mean size.", "method": "Plane-wave PAW DFT in our DFT code. rev-vdW-DF2 made the structures and vibrations, from starts that learned potentials proposed, and r²SCAN+rVV10, optB88-vdW and RPBE are single points on those structures. optB88-vdW is close kin to rev-vdW-DF2, so their agreement shows little, and RPBE has no dispersion, so it binds large fragments too weakly. A star marks what is adsorbed. Each fragment is alone in its cell on a clean face, where a film that grows is crowded and rough. Energies are electronic, with no zero-point energy unless they say so. The slab is Al48Ru36, with its lowest 48 atoms held, in a cell of 1.07 nm² by 27.5 Å, with a dipole correction. Its k-mesh is 2×2 shifted for structures and 3×3 for energies, which are extrapolated from a Gaussian smearing of 0.2 eV. Each energy had a search for lower electronic states. rev-vdW-DF2's also tested for a magnet, and the other methods have spin only where it found one. Wavenumbers are with the slab held still, so by the reduced mass the stretch of a bond to one of its atoms is too low, by up to about half where that atom is much the lighter. Reactants and products are each at their lowest found, and apart, from runs that aren't among those timed here. Free molecules and solids were relaxed in rev-vdW-DF2 too, in cells and meshes of their own, and each method has one cutoff for them and the slab. Atoms count as bonded within 1.22 times the sum of their covalent radii plus 0.1 Å, and hollows of different stacking aren't told apart.", "search": "The learned potential PET-MAD began 18 scans and 40 guesses with the bonds half made, and refined the lowest, which it also tried at 24 other places. Another learned potential climbed from 32 copies of the lowest tops. DFT tried 4 of the lowest paths, and a lower one may exist. Moves between sites and conformers are taken to be faster than the step. One calculator jumped between all these structures, which is the likely cause of any warning on its trajectory's energy.", "known_errors": ["Against 15 barriers of small molecules on Ru, Rh, Ir and NiAl, derived from measurements (three are those of functionals that match molecular beams, one of them RPBE), the mean absolute error was 0.41 eV (46% of the mean size) in rev-vdW-DF2, 0.50 (55%) in r²SCAN+rVV10, 0.35 (39%) in optB88-vdW and 0.16 (18%) in RPBE. On average rev-vdW-DF2 put the 7 from the gas 0.56 eV (77%) too low, the 5 splittings on the surface 0.29 eV (31%) too low and the 3 recombinations 0.28 eV (22%) too high. In rev-vdW-DF2, 29 differences between them of over 0.2 eV (0.87 on average) were 58% off, and 86% had the right sign. So rev-vdW-DF2 missed our pass mark (0.2 eV and 25%, with differences under 50% off and 85% right in sign). RPBE met it. Trends between faces are barely tested. No measured case had a halogen, a precursor or a large ligand, or was on Mo or a silicide.", "In all 26 whole reactions that were checked against tabulated enthalpies (of metal halides, carbonyls and RuO₄), all four methods put the way from the gaseous precursor to the film too far uphill, by a mean 1.6 to 1.9 eV a molecule (47% to 57% of the mean size). Their spread doesn't show this error, and how it's shared among the steps is unknown.", "A random 162 steps were searched again on PET-MAD alone, about three times as hard and from another seed. In rev-vdW-DF2 its top was over 0.1 eV lower (about 14% of a typical barrier) in 24, and that much higher in 11. Only 10 of the lower ones were converged saddles that lead to the products, and those were at most 0.5 eV lower.", "As a test of the program alone, VASP made r²SCAN+rVV10 single points on the same structures for 1099 steps of smaller fragments without spin. Its barriers differed from our DFT code's by a mean 0.004 eV (0.6% of their mean size), and by at most 0.03."], "outcome": "The top is a saddle that was converged on DFT's forces, with a negative curvature along its mode. DFT relaxations from its two sides gave the structures before and after it. Those could stop at 0.05 eV/Å, so either may be a shelf and no true minimum.", "top_above_the_reactants_eV": {"rev-vdW-DF2": 0.98, "r²SCAN+rVV10": 1.28, "optB88-vdW": 0.98, "RPBE": 1.1, "range": "0.30 eV, 28% of their mean size (0.30 eV without RPBE)"}, "top_above_the_free_molecule_eV": {"rev-vdW-DF2": -1.29, "r²SCAN+rVV10": -1.1, "optB88-vdW": -1.36, "RPBE": -0.2, "range": "1.16 eV, 117% of their mean size (0.26 eV without RPBE)", "signs": "agree"}, "reaction_energy_eV": {"rev-vdW-DF2": 0.67, "r²SCAN+rVV10": 0.81, "optB88-vdW": 0.66, "RPBE": 0.55, "range": "0.26 eV, 39% of their mean size (0.15 eV without RPBE)", "signs": "agree"}, "rates": {"about": "By transition-state theory, at kT/h over the highest in free energy of the top and the two sides, with no tunnelling, diffusion or count of equivalent paths. Where two fragments meet, a constant is per site, and is to be multiplied by both coverages. The adsorbate's atoms vibrate harmonically on a rigid slab, with imaginary modes and those under 50 cm⁻¹ raised to that, which understates the entropy of what is loosely bound.", "°C": [200, 300, 400], "forward": {"rev-vdW-DF2_zero_point_change_to_the_top_eV": -0.03, "rev-vdW-DF2_prefactor_over_the_top_at_300_°C_per_s": "1.8e+12", "log10_rate_constant_per_s": {"rev-vdW-DF2": [2.1, 3.9, 5.2], "r²SCAN+rVV10": [-1.1, 1.3, 2.9], "optB88-vdW": [2.1, 3.9, 5.2], "RPBE": [0.8, 2.8, 4.2], "range": [3.2, 2.6, 2.3], "range_without_RPBE": [3.2, 2.6, 2.3]}}, "backward": {"rev-vdW-DF2_zero_point_change_to_the_top_eV": -0.01, "rev-vdW-DF2_prefactor_over_the_top_at_300_°C_per_s": "4.0e+11", "log10_rate_constant_per_s": {"rev-vdW-DF2": [8.4, 9.0, 9.4], "r²SCAN+rVV10": [6.7, 7.6, 8.2], "optB88-vdW": [8.3, 8.9, 9.3], "RPBE": [5.8, 6.8, 7.6], "range": [2.6, 2.2, 1.8], "range_without_RPBE": [1.7, 1.4, 1.2]}}, "from_the_gas": {"about": "Of an ideal gas that is trapped at every collision, and then either leaves or takes this step, on 15 sites a nm².", "collisions_per_site_and_s_at_10_Pa": [7200.0, 6500.0, 6000.0], "log10_chance_per_collision": {"rev-vdW-DF2": [0.0, 0.0, 0.0], "r²SCAN+rVV10": [0.0, 0.0, 0.0], "optB88-vdW": [0.0, 0.0, 0.0], "RPBE": [-4.1, -4.3, -4.5], "range": [4.1, 4.3, 4.5], "range_without_RPBE": [0.0, 0.0, 0.0]}}}, "in_rev-vdW-DF2": {"apart": {"Al(C2H5)Cl2*": "Al to 4 Al and 1 Ru; Cl to 1 Al (×2)", "AlCl2*": "Al to 4 Al and 1 Ru; Cl to 1 Al", "C2H5*": "C to 1 Al"}, "along_the_path": {"before": {"eV_against_the_top_on_the_structures_mesh": -0.79, "parting_Al1–C2_Å": 2.14, "bonded": "Al to 4 Al and 1 Ru; C to 1 Al; Cl to 1 Al (×2)"}, "top": {"eV_against_the_top_on_the_structures_mesh": 0.0, "parting_Al1–C2_Å": 3.5, "bonded": "Al to 3 Al and 1 Ru; C to 1 Al; Cl to 1 Al (×2)"}, "after": {"eV_against_the_top_on_the_structures_mesh": -0.08, "parting_Al1–C2_Å": 3.98, "bonded": "Al to 1 Al; C to 1 Al; Cl to 1 Al (×2)"}}, "at_the_top": {"bonds_to_the_slab_Å": {"Al1–Al(s)": [2.43, 2.97, 2.98], "Al1–Ru(s)": [3.12], "C2–Al(s)": [2.05], "Cl9–Al(s)": [2.45], "Cl10–Al(s)": [2.47]}, "own_bonds_Å": {"C2–C5": 1.53, "Al1–Cl9": 2.33, "Al1–Cl10": 2.33}, "bader_charge_e": -1.86, "bader_charges_e": {"Al1": 0.72, "C2": -0.6, "C5": 0.01, "Cl9": -0.9, "Cl10": -0.89}, "work_function_eV": {"clean": 3.36, "with_it": 4.03}, "d_band_centre_of_the_bonded_atoms_when_clean_eV": -1.24, "largest_move_of_a_slab_atom_Å": 0.34, "wavenumbers_cm-1": "28i 74 81 87 100 119 138 153 178 188 233 260 343 347 420 560 867 909 983 1147 1197 1326 1372 1409 1448 2750 2862 2921 2966 2973", "structure_Å": "Al1 0.00 0.00 1.99; C2 -3.41 -0.73 2.31; H3 -2.60 -0.45 3.01; H4 -4.18 0.05 2.47; C5 -3.96 -2.08 2.76; H6 -4.35 -2.07 3.79; H7 -3.20 -2.87 2.71; H8 -4.83 -2.41 2.14; Cl9 -1.23 1.89 2.59; Cl10 -0.39 -2.22 2.60; Ru(s) -0.75 -0.16 -1.03; Al(s) -1.19 1.98 0.14; Al(s) 1.50 0.29 0.11; Al(s) -0.33 -2.30 0.14; Al(s) -2.89 -0.59 0.33"}}, "notes": ["No barrier was sought between the gas and its adsorbed state."], "run_times": ["a search for a fragment's poses with the learned potential PET-MAD (94 atoms): 445 s on 16 vCPUs (AMD EPYC).", "a search for a step's saddles with the learned potential PET-MAD (94 atoms): 2,431 s on 16 vCPUs (AMD EPYC).", "rev-vdW-DF2 search for a saddle and its ends in our DFT code, with the learned potential PET-MAD choosing the steps, 2 runs (94 atoms): 269 to 2,148 s each on 16 vCPUs (AMD EPYC).", "rev-vdW-DF2 relaxation of a slab in our DFT code (84 atoms): 28 s on 16 vCPUs (AMD EPYC).", "rev-vdW-DF2 single point on a slab in our DFT code, with a search for lower electronic states, 3 runs (84 to 94 atoms): 16 to 335 s each on 16 vCPUs (AMD EPYC).", "r²SCAN+rVV10 single point on a slab in our DFT code, with a search for lower electronic states, 2 runs (84 to 94 atoms): 105 to 211 s each on 16 vCPUs (AMD EPYC, Intel Xeon).", "optB88-vdW single point on a slab in our DFT code, with a search for lower electronic states, 2 runs (84 to 94 atoms): 30 to 48 s each on 16 vCPUs (AMD EPYC).", "RPBE single point on a slab in our DFT code, with a search for lower electronic states, 2 runs (84 to 94 atoms): 25 to 34 s each on 16 vCPUs (AMD EPYC).", "searches for saddles and their ends with a learned potential, and not DFT (94 atoms): 35 s on one shared H100.", "rev-vdW-DF2 force constants of an adsorbate by finite differences in our DFT code, 2 runs (94 atoms): 639 to 1,242 s each on 16 vCPUs (Intel Xeon)."]}